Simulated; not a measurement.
{"formula": "Sc2CrNpO8", "space_group": "Cmmm", "property": "band gap", "method": {"name": "HSE06, without phonons or spin–orbit coupling", "program": "dft", "known_error": "We have no test on such magnets, and in our tests on four magnetic dioxides of actinides HSE06 missed the measured gap by 0.3 eV on average."}, "notes": ["Whether the gap is direct is judged in the zone of the magnetic cell, which is twice as large as the crystal's primitive cell and folds its bands.", "HSE06 with spin–orbit coupling isn't set up here for magnets.", "Spin–orbit coupling, which is left out, splits a partly filled f shell, and may change this gap markedly.", "The remaining notes are on the crystal's structure and ground state.", "A partly filled 5f shell has several states in r²SCAN, and a calculation can end in one that is up to 0.1 eV per atom above the lowest, with another gap and another ranking of the magnetic orders.", "The ground state's moments on neptunium are the spins alone, without the orbital moments that spin–orbit coupling brings. The real moments on neptunium, and their order, may be quite different, or they may vanish.", "r²SCAN puts the filled 5f levels of neptunium too high and the empty ones too low, so the real gap may be much wider than r²SCAN's, as it was by 1.5 to 2 eV in our tests of three dioxides.", "r²SCAN can choose the wrong magnetic order, or give one to a crystal that really has none."], "structure": {"cell": {"a": 6.595, "b": 6.798, "c": 6.34}, "sites": [["Sc", "4k", 0, 0, 0.2364], ["Cr", "2b", 0.5, 0, 0], ["Np", "2c", 0.5, 0, 0.5], ["O", "4g", 0.2177, 0, 0], ["O", "4h", 0.1956, 0, 0.5], ["O", "8n", 0, 0.3117, 0.2377]], "relaxed_in": "r²SCAN", "starting_structure": "a calculated one from the Alexandria database"}, "values": {"band_gap_eV": 2.41, "gap_type": "indirect", "least_direct_gap_eV": 2.48, "band_gap_with_spin_orbit_eV": null}, "ground_state": {"method": "r²SCAN", "program": "dft", "energy_above_hull_meV_per_atom": 70, "band_gap_eV": 0.67, "band_gap_with_spin_orbit_eV": 0.67, "magnetic_order": "antiferromagnetic"}, "run_times": {"this_property": ["HSE06 single point with band energies, 2 runs (24 atoms, 30 k-points, bands at 6 k-points, spin-polarised): 4.9 to 5.8 min each on 16 vCPUs (Intel Xeon).", "PBEsol+U single point, 2 runs (24 atoms, 12 k-points, spin-polarised): 15 to 48 s each on 4 vCPUs (Intel Xeon).", "PBEsol+U search for the lowest filling of the orbitals (24 atoms, 12 k-points, spin-polarised, light settings): 5.4 min on 4 vCPUs (Intel Xeon).", "Together these used 3.3 vCPU-hours."]}}